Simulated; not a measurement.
{"formula": "Ti5TaZn4", "space_group": "P4/mmm", "property": "electric field gradients and quadrupole couplings", "method": {"name": "r²SCAN", "program": "dft", "known_error": "In our tests on 74 crystals, none a known magnet or with a U, 83 quadrupole couplings lay typically 10% from the measured ones, but small ones can be far off, and in four salts with nearly degenerate d orbitals Fe's Mössbauer splittings were mostly 1.6 to 3 times too large."}, "notes": ["The gradients are for atoms at rest. Vzz is the tensor's principal value of largest size. A coupling is the size of eQVzz/h, for the isotope's tabulated quadrupole moment Q (Stone, IAEA, INDC(NDS)-0833, 2021). A site's number counts its element's sites in the structure's order.", "Spin–orbit coupling is left out, which can move the gradients at and beside Ta. In our tests it moved some heavy elements' by next to nothing, and Bi's in Bi₂Se₃ by over half.", "The gradients are those of the magnetic state, whose order, uneven filling of the orbitals or slight distortion can give a site a gradient or an asymmetry that the structure's symmetry forbids. Where it makes a site's atoms differ, the largest is given. An NQR line leaves out the hyperfine field of that order, which would split it.", "The remaining notes are on the crystal's structure and ground state.", "r²SCAN can give a metal moments that are too large, or that the real one lacks, and can choose the wrong order."], "caution": "Some of these results are doubtful; see the notes after them.", "structure": {"cell": {"a": 3.207, "c": 15.46}, "sites": [["Ti", "1a", 0, 0, 0], ["Ti", "2g", 0, 0, 0.1953], ["Ti", "2g", 0, 0, 0.3932], ["Ta", "1d", 0.5, 0.5, 0.5], ["Zn", "2h", 0.5, 0.5, 0.097], ["Zn", "2h", 0.5, 0.5, 0.2945]], "relaxed_in": "r²SCAN", "starting_structure": "a calculated one from the Alexandria database"}, "values": {"sites": {"Ti1": {"Vzz_1e21_V_per_m2": 0.1, "asymmetry": 0.0, "isotope": "49Ti", "quadrupole_coupling_size_MHz": 0.62, "highest_NQR_line_MHz": 0.133}, "Ti2": {"Vzz_1e21_V_per_m2": -0.02}, "Ti3": {"Vzz_1e21_V_per_m2": 1.19, "asymmetry": 0.0, "isotope": "49Ti", "quadrupole_coupling_size_MHz": 7.13, "highest_NQR_line_MHz": 1.53}, "Ta": {"Vzz_1e21_V_per_m2": 16.4, "asymmetry": 0.0, "isotope": "181Ta", "quadrupole_coupling_size_MHz": 1259, "highest_NQR_line_MHz": 270}, "Zn1": {"Vzz_1e21_V_per_m2": 0.37, "asymmetry": 0.0, "Vzz_axis": "along c (towards a neighbouring Zn)", "isotope": "67Zn", "quadrupole_coupling_size_MHz": 1.09, "highest_NQR_line_MHz": 0.327}, "Zn2": {"Vzz_1e21_V_per_m2": -0.82, "asymmetry": 0.0, "Vzz_axis": "along c (towards a neighbouring Zn)", "isotope": "67Zn", "quadrupole_coupling_size_MHz": 2.43, "highest_NQR_line_MHz": 0.728}}}, "ground_state": {"method": "r²SCAN", "program": "dft", "energy_above_hull_meV_per_atom": 41, "magnetic_order": "antiferromagnetic"}, "notes_on_the_results": {"notes": ["At Ti1, Ti2, Ti3 and Ta, a coarser mesh of k-points may change the gradient by up to a quarter, or by 0.04 × 10²¹ V/m² where it is small.", "At Ti2 the asymmetry comes out as 0.00, and 49Ti's coupling and highest NQR line as 0.107 and 0.023 MHz. Only Vzz is given as a value, and it shows only that the gradient is near zero, since in a metal so small a one may be mostly the k-mesh's noise."]}, "run_times": {"this_property": ["r²SCAN single point with electric field gradients, 2 runs (20 atoms, spin-polarised): 32 s (288 k-points) and 52 s (675 k-points) on 16 vCPUs (AMD EPYC)."]}}